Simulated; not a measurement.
{"title": "Selective deposition: binding and first reactions of H₂ [hydrogen] on Cu(100), with half a layer of Cl in fourfold hollows (c(2×2))", "notation": "A star marks what is bound to the surface.", "series": [{"series": "Selective deposition: H₂ [hydrogen] on each surface", "what_changes": "the surface"}, {"series": "Selective deposition: each co-reactant on Cu(100), with half a layer of Cl in fourfold hollows (c(2×2))", "what_changes": "the co-reactant"}], "method": {"slab": "The slab was cut from the bulk crystal, with 4 atomic layers. The lowest 2 are held at the bulk's places. For this record DFT relaxed all but the 32 held atoms of the slab's 72 (Cu₆₄Cl₈), in a periodic cell of 10.07 by 10.07 Å at 90° (1.01 nm²) that is 22.5 Å high.", "dft": "Plane-wave PAW DFT, with a cutoff of 510 eV (around which the plane waves fade out), a 4×4 mesh of k-points shifted from Γ by 0.5 and 0.5 of a step, Gaussian smearing of 0.2 eV and a dipole correction. Each gas is one molecule in a box, at the same cutoff. Structures were converged on r²SCAN+rVV10's own forces, to 0.03 eV/Å unless a doubt says otherwise, by our optimiser, in which a learned potential only chooses the next point. Each energy is then a single point with a search for lower electronic states, magnetic ones included. The values in optB88-vdW, rev-vdW-DF2 and RPBE are such single points on r²SCAN+rVV10's structures, and not those methods' own minima or saddles. RPBE has no dispersion term, so can put a state that dispersion binds, as it does a large adsorbed molecule, far too high. The values on a finer k-mesh are single points on the same structures.", "search_for_poses": "Poses of the whole molecule were proposed by the learned potential PET-MAD-S 1.6.0 and another learned potential, from 208 starts and by brief heating. DFT relaxed 5 of the lowest. The bound state is the lowest that stayed whole, of those and of the reactions' own starts, and a lower one may exist.", "search_for_reactions": "The sorts of reaction were chosen by rule, from the molecule's groups and the face's sites. Each was searched with the potential PET-MAD (PET-MAD-S 1.6, learned from r²SCAN without spin), with D3(BJ) added, from many docked starts at a few sites of each kind and from the lowest poses, by climbing from half-made bonds and by driving them. DFT followed the likeliest paths of the likeliest sorts, going by their tops and by how firmly their products are held. A product is its own path's, and a lower one may lie at another site. A saddle has a negative curvature in DFT, and was followed down on both sides. No barrier was searched for between the gas, the bound state and a path's own start. A lower path, or another reaction altogether, may exist.", "warnings": "The optimiser's points go through the program's interface for dynamics, which can warn of a trajectory's energy whenever the search jumps to an unrelated structure. A real change of electronic state at a given structure shows against its single point, and is then listed as a doubt.", "states": "All of these are r²SCAN+rVV10's, unless a key names another method. An atom's number is its place in the cell, and a bonded neighbour is any atom within about 1.3 times the sum of the covalent radii, which at a saddle can be a mere contact. Energies count from the surface before the step, with any arriving gas far away. An imaginary wavenumber is from DFT's curvature along a direction that the optimiser's model gave, so its size is a lower limit. Where a molecule has no bound empty level, its LUMO is a state of its box. The dipole is the whole cell's, and is positive where its positive end is on top. Lists of vibrations hold the other atoms still, and so can give a smaller imaginary one. Positions are those of the molecule and the atoms that hold it, with the vacuum along +z."}, "known_errors": ["This method's transition states missed our check against measurements: r²SCAN+rVV10 put 18 of 19, mostly of small molecules on silicon and metals, lower against the gas than experiments do, and was off by 0.38 eV on average (76% of their mean size, or 3.7 decades in a rate at 250 °C), and rev-vdW-DF2 by 0.30 eV (59%). A second check judged r²SCAN+rVV10's mean errors by pass marks that we fixed beforehand. Its measurements are mostly of small molecules, and its desorptions mostly of weakly bound ones, near 200 K. The 55 free-energy barriers to desorption from metals were 22% off, mostly too high, which passes, but is no better than guessing one value for all (rev-vdW-DF2 was 30% off, mostly too low, and misses). Without Au and Ag r²SCAN+rVV10's error is 32%, which would miss. The 31 on bare oxides and graphite were 18% off, which passes (rev-vdW-DF2 was 29% off, and misses). The 20 prefactors of desorption were 1.5 decades off, mostly too high, which only just passes, but is no better than guessing one value for all. The 16 free-energy barriers to a first reaction on metals were 26% off, mostly too low, which misses (rev-vdW-DF2 was 26% off, mostly too low, and misses). The 14 free-energy barriers to a layer's decomposition on metals were 51% off, mostly too high, which misses, and is no better than guessing one value for all (rev-vdW-DF2 was 50% off, and misses). The worst was four times too high, in a perfect layer that left its fragments no free site, and 3 more layers gave no value. The 10 chances that a precursor reacts at a collision were 4.2 decades off, too high in 8, which misses, and is no better than guessing one value for all (rev-vdW-DF2 was 4.0 decades off, too high in 8, and misses). About half of those references are our estimates from the dose that saturates a face, whereas the calculation is for its best site. The 12 chances that H₂ or CH₄ reacts at a collision with a metal were 1.6 decades off, too high in 12, which passes (rev-vdW-DF2 was 1.0 decades off, too high in 10, and passes). The 43 full layers' densities were 27% off, which misses. On metals the outcome was right for 42 of 43 molecules that react on heating, and 18 of 27 that leave whole, which misses. Another 5 of its slowest cases hadn't ended. No rate was checked for a precursor of Mo, Ru or Hf, on a native oxide, or for any precursor on a layer.", "In r²SCAN+rVV10, 39 bound states moved by 0.02 eV on average (1% of the binding), and by 0.2 eV at most. The tops of 34 fastest reactions moved by 0.11 eV (11% of the barrier): four were lower by 0.1 to 0.5 eV, and three were higher, the worst by 0.8 and 1.2 eV. Once a slower reaction's top fell by 0.5 eV, which made it the fastest. Both searches share their potentials and their rules for sites, so they can miss the same path.", "Outside the rates, energies are electronic ones, extrapolated to no smearing, with no zero-point, thermal or entropy terms and no spin–orbit coupling. They hold for this slab and coverage, and the slab's size wasn't varied for this case.", "The face is one ideal slab, without steps, defects or impurities other than any that its description names, and it carries one such molecule in each cell.", "These are calculated steps on ideal slabs, and no forecast of whether or where a film grows, even where the methods agree. A rule that we built on such steps called 22 of 50 published cases of selective deposition rightly (44%), where always saying “no selectivity” gets 25."], "binding": {"value": {"quantity": "adsorption energy, which is negative where it binds. With its sign turned it's the barrier to desorption, if none lies in the way of adsorption", "eV": {"r²SCAN+rVV10": -0.04, "optB88-vdW": -0.07, "rev-vdW-DF2": -0.05, "RPBE": 0.03, "r²SCAN+rVV10 on a finer k-mesh": -0.04}, "agreement": "The slab's 3 methods with dispersion agree on the sign, and span 0.03 eV, about a value near zero."}, "relaxed_poses_above_the_lowest_in_r²SCAN+rVV10_eV": "0.00, 0.00, 0.00, 0.00, 0.04. These are the relaxations' own energies, before any search for a lower magnetic state.", "held_by": "no bond or hydrogen bond, going by distances", "shortest_distances_Å": {"its H to the face's Cl": 3.23}, "states": {"the surface alone": {"bonded_neighbours_Å": {"Cl69": "Cu57 2.43, Cu62 2.43, Cu61 2.43, Cu58 2.43", "Cl70": "Cu60 2.42, Cu64 2.43, Cu59 2.43, Cu63 2.43"}, "bader_charges_e": {"Cl69": -0.54, "Cl70": -0.54}, "work_function_eV": 5.36, "dipole_e_Å": -0.42}, "the free molecule": {"bonded_neighbours_Å": {"H73": "H74 0.74", "H74": "H73 0.74"}, "bader_charges_e": {"H73": 0.0, "H74": 0.0}, "homo_lumo_gap_eV": {"r²SCAN+rVV10": 10.91}}, "the bound molecule": {"bonded_neighbours_Å": {"Cl69": "Cu57 2.43, Cu61 2.43, Cu62 2.43, Cu58 2.43", "Cl70": "Cu60 2.43, Cu64 2.43, Cu59 2.43, Cu63 2.43", "H73": "H74 0.74", "H74": "H73 0.74"}, "bader_charges_e": {"Cl69": -0.54, "Cl70": -0.54, "H73": 0.0, "H74": 0.0, "sum over the atoms from the gas": 0.0}, "work_function_eV": 5.36, "dipole_e_Å": -0.42}}, "vibrations": {"method": "r²SCAN+rVV10, harmonic, with imaginary wavenumbers written as negative", "moving_atoms": "H2", "zero_point_energy_less_the_reactants_eV": 0.03, "wavenumbers_per_cm": [4409, 118, 110, 102, 86, 64]}, "positions_Å": "Cu57 0.00 5.04 11.36; Cu58 0.00 7.55 11.36; Cu59 0.00 10.07 11.36; Cu60 0.00 12.59 11.36; Cu61 2.52 5.03 11.36; Cu62 2.52 7.55 11.37; Cu63 2.52 10.07 11.36; Cu64 2.52 12.59 11.36; Cl69 1.26 6.29 13.02; Cl70 1.26 11.33 13.02; H73 1.19 8.47 15.44; H74 1.35 9.19 15.43"}, "reactions": [{"sort": "condensation of its H–H with the face's Cl", "equation": "Cl* + H₂ → H* + HCl", "reacting_bonds": {"where_the_path's_search_began": "in place of a Cl atom bonded to four Cu", "bonds_to_form": ["H74–Cl65", "H73–Cu49"], "bonds_to_break": ["H74–H73"], "bonds_free_to_break_or_stay": ["Cl65–Cu49", "Cl65–Cu50", "Cl65–Cu53", "Cl65–Cu54"]}, "outcome": "One saddle was found on the path.", "values": [{"quantity": "barrier, from the bound molecule to the highest saddle", "eV": {"r²SCAN+rVV10": 1.37, "optB88-vdW": 1.43, "rev-vdW-DF2": 1.36, "RPBE": 1.46, "r²SCAN+rVV10 on a finer k-mesh": 1.37}, "agreement": "The slab's 3 methods with dispersion span 0.07 eV, or 5% of r²SCAN+rVV10's value."}, {"quantity": "energy of the highest saddle, from the reactants apart", "eV": {"r²SCAN+rVV10": 1.32, "optB88-vdW": 1.36, "rev-vdW-DF2": 1.31, "RPBE": 1.49, "r²SCAN+rVV10 on a finer k-mesh": 1.32}, "agreement": "The slab's 3 methods with dispersion agree on the sign, and span 0.05 eV, or 4% of r²SCAN+rVV10's value. RPBE, without dispersion, has the same sign as r²SCAN+rVV10."}, {"quantity": "reaction energy with all the products on the surface, from the reactants apart", "eV": {"r²SCAN+rVV10": 0.9, "optB88-vdW": 0.81, "rev-vdW-DF2": 0.78, "RPBE": 0.54, "r²SCAN+rVV10 on a finer k-mesh": 0.91}, "agreement": "The slab's 3 methods with dispersion agree on the sign, and span 0.12 eV, or 13% of r²SCAN+rVV10's value. RPBE, without dispersion, has the same sign as r²SCAN+rVV10."}, {"quantity": "reaction energy with the by-product in the gas, from the reactants apart", "eV": {"r²SCAN+rVV10": 1.08, "optB88-vdW": 1.01, "rev-vdW-DF2": 0.94, "RPBE": 0.42, "r²SCAN+rVV10 on a finer k-mesh": 1.08}, "agreement": "The slab's 3 methods with dispersion agree on the sign, and span 0.14 eV, or 13% of r²SCAN+rVV10's value. RPBE, without dispersion, has the same sign as r²SCAN+rVV10."}, {"quantity": "desorption energy of the by-product, which includes the surface's relaxation afterwards, with no barrier searched for", "eV": {"r²SCAN+rVV10": 0.18, "optB88-vdW": 0.2, "rev-vdW-DF2": 0.15, "RPBE": -0.13, "r²SCAN+rVV10 on a finer k-mesh": 0.18}, "agreement": "The slab's 3 methods with dispersion agree on the sign, and span 0.05 eV, or 28% of r²SCAN+rVV10's value. RPBE, without dispersion, has the opposite sign to r²SCAN+rVV10."}], "states": [{"state": "the path's start", "is": "a minimum", "energy_eV": -0.04, "lengths_Å": {"H74–Cl65": 3.39, "H73–Cu49": 4.46, "H74–H73": 0.74, "Cl65–Cu49": 2.43, "Cl65–Cu50": 2.43, "Cl65–Cu53": 2.43, "Cl65–Cu54": 2.43}, "bonded_neighbours_Å": {"Cu49": "Cl65 2.43, Cl72 2.43, 8 Cu at 2.52 to 2.53", "Cu50": "Cl71 2.43, Cl65 2.43, 8 Cu at 2.52 to 2.53", "Cu53": "Cl65 2.43, Cl68 2.43, 8 Cu at 2.52 to 2.53", "Cu54": "Cl67 2.43, Cl65 2.43, 8 Cu at 2.52 to 2.53", "Cl65": "Cu50 2.43, Cu49 2.43, Cu54 2.43, Cu53 2.43", "H73": "H74 0.74", "H74": "H73 0.74"}, "bader_charges_e": {"Cu49": 0.26, "Cu50": 0.26, "Cu53": 0.26, "Cu54": 0.26, "Cl65": -0.54, "H73": 0.0, "H74": 0.0, "sum over the atoms from the gas": 0.0}, "work_function_eV": 5.36, "dipole_e_Å": -0.42}, {"state": "the saddle", "is": "a saddle", "energy_eV": 1.32, "lengths_Å": {"H74–Cl65": 1.44, "H73–Cu49": 1.67, "H74–H73": 1.17, "Cl65–Cu49": 3.32, "Cl65–Cu50": 2.7, "Cl65–Cu53": 3.32, "Cl65–Cu54": 2.7}, "angles_deg": {"H73–H74–Cl65": 172, "Cu49–Cl65–H74": 32, "Cu50–Cl65–H74": 79, "Cu53–Cl65–H74": 32, "Cu54–Cl65–H74": 79, "H74–H73–Cu49": 103, "Cl65–Cu49–H73": 50}, "imaginary_wavenumber_per_cm": 218, "bonded_neighbours_Å": {"Cu49": "H73 1.67, 8 Cu at 2.49 to 2.53, Cl72 2.50", "Cu50": "Cl71 2.48, 8 Cu at 2.49 to 2.56", "Cu53": "H73 1.67, 8 Cu at 2.49 to 2.53, Cl68 2.50", "Cu54": "Cl67 2.48, 8 Cu at 2.49 to 2.56", "Cl65": "H74 1.44", "H73": "Cu53 1.67, Cu49 1.67", "H74": "Cl65 1.44"}, "bader_charges_e": {"Cu49": 0.23, "Cu50": 0.21, "Cu53": 0.23, "Cu54": 0.21, "Cl65": -0.43, "H73": -0.31, "H74": 0.33}, "work_function_eV": 5.37, "dipole_e_Å": -0.42}, {"state": "the path's end", "is": "a minimum", "energy_eV": 0.9, "lengths_Å": {"H74–Cl65": 1.29, "H73–Cu49": 1.84, "H74–H73": 2.04, "Cl65–Cu49": 4.26, "Cl65–Cu50": 4.2, "Cl65–Cu53": 4.27, "Cl65–Cu54": 4.21}, "bonded_neighbours_Å": {"Cu49": "H73 1.84, Cl72 2.37, 8 Cu at 2.46 to 2.54", "Cu50": "H73 1.85, Cl71 2.37, 8 Cu at 2.46 to 2.54", "Cu53": "H73 1.84, Cl68 2.37, 8 Cu at 2.46 to 2.54", "Cu54": "H73 1.85, Cl67 2.37, 8 Cu at 2.46 to 2.54", "Cl65": "H74 1.29", "H73": "Cu53 1.84, Cu49 1.84, Cu54 1.85, Cu50 1.85", "H74": "Cl65 1.29"}, "bader_charges_e": {"Cu49": 0.22, "Cu50": 0.23, "Cu53": 0.22, "Cu54": 0.23, "Cl65": -0.3, "H73": -0.3, "H74": 0.28}, "work_function_eV": 5.56, "dipole_e_Å": -0.52, "other_bonds_since_the_reactants": "Cu50–H73, Cu53–H73 and Cu54–H73 formed"}, {"state": "the surface after the step", "is": "a minimum", "lengths_Å": {"H73–Cu49": 1.85}, "bonded_neighbours_Å": {"Cu49": "H73 1.85, Cl72 2.37, 8 Cu at 2.45 to 2.55", "Cu50": "H73 1.84, Cl71 2.37, 8 Cu at 2.45 to 2.55", "Cu53": "H73 1.84, Cl68 2.36, 8 Cu at 2.45 to 2.55", "Cu54": "H73 1.84, Cl67 2.37, 8 Cu at 2.45 to 2.55", "H73": "Cu54 1.84, Cu50 1.84, Cu53 1.84, Cu49 1.85"}, "bader_charges_e": {"Cu49": 0.23, "Cu50": 0.23, "Cu53": 0.23, "Cu54": 0.23, "H73": -0.28}, "work_function_eV": 5.29, "dipole_e_Å": -0.37, "other_bonds_since_the_reactants": "Cu50–H73, Cu53–H73 and Cu54–H73 formed"}, {"state": "the leaving gas", "is": "a molecule of HCl", "lengths_Å": {"H74–Cl65": 1.28}, "bonded_neighbours_Å": {"Cl65": "H74 1.28", "H74": "Cl65 1.28"}, "bader_charges_e": {"Cl65": -0.29, "H74": 0.29}, "homo_lumo_gap_eV": {"r²SCAN+rVV10": 7.77}}], "vibrations_at_its_top": {"method": "r²SCAN+rVV10, harmonic, with imaginary wavenumbers written as negative", "moving_atoms": "H2Cl", "zero_point_energy_less_the_reactants_eV": 0.05, "wavenumbers_per_cm": [1443, 1289, 1001, 750, 609, 439, 108, 88, -200]}, "positions_Å": {"the saddle": "Cu49 5.05 5.02 11.34; Cu50 5.05 7.54 11.40; Cu53 7.54 5.02 11.34; Cu54 7.54 7.54 11.40; Cl65 6.29 6.97 13.72; H73 6.29 4.72 12.41; H74 6.29 5.68 13.08", "the surface after the step": "Cu49 5.07 5.07 11.36; Cu50 5.07 7.52 11.36; Cu53 7.52 5.07 11.36; Cu54 7.52 7.52 11.35; H73 6.30 6.30 11.98"}}, {"sort": "scission of its H–H bond on the face's metal atoms", "equation": "H₂ → H* + H*, on the face's metal atoms", "reacting_bonds": {"where_the_path's_search_began": "with the molecule's H brought to a Cu atom bonded to two Cl and eight Cu, and its H to a Cu atom bonded to two Cl and eight Cu", "bonds_to_break": ["H73–H74"], "pairs_that_the_search_drew_together": ["H74–Cu62", "H73–Cu49"]}, "outcome": "One saddle was found on the path. The product has a lower form, which a learned potential found and DFT relaxed, and the way to it wasn't calculated. The reaction energy is that form's.", "values": [{"quantity": "barrier, from the bound molecule to the highest saddle", "eV": {"r²SCAN+rVV10": 1.61, "optB88-vdW": 1.83, "rev-vdW-DF2": 1.7, "RPBE": 1.92, "r²SCAN+rVV10 on a finer k-mesh": 1.61}, "agreement": "The slab's 3 methods with dispersion span 0.22 eV, or 14% of r²SCAN+rVV10's value."}, {"quantity": "energy of the highest saddle, from the reactants apart", "eV": {"r²SCAN+rVV10": 1.57, "optB88-vdW": 1.77, "rev-vdW-DF2": 1.65, "RPBE": 1.95, "r²SCAN+rVV10 on a finer k-mesh": 1.57}, "agreement": "The slab's 3 methods with dispersion agree on the sign, and span 0.20 eV, or 13% of r²SCAN+rVV10's value. RPBE, without dispersion, has the same sign as r²SCAN+rVV10."}, {"quantity": "reaction energy with all the products on the surface, from the reactants apart", "eV": {"r²SCAN+rVV10": 0.03, "optB88-vdW": 0.46, "rev-vdW-DF2": 0.32, "RPBE": 0.64, "r²SCAN+rVV10 on a finer k-mesh": 0.02}, "agreement": "The slab's 3 methods with dispersion agree on the sign, and span 0.43 eV."}], "states": [{"state": "the saddle", "is": "a saddle", "energy_eV": 1.57, "lengths_Å": {"H73–H74": 1.28, "H74–Cu62": 1.63, "H73–Cu49": 1.92}, "imaginary_wavenumber_per_cm": 882, "bonded_neighbours_Å": {"Cu49": "Cl72 2.44, Cl65 2.51, 8 Cu at 2.50 to 2.57", "Cu62": "H74 1.63, H73 1.75, Cl69 2.46, 8 Cu at 2.48 to 2.57", "H73": "Cu50 1.75, Cu62 1.75", "H74": "Cu50 1.63, Cu62 1.63"}, "bader_charges_e": {"Cu49": 0.28, "Cu62": 0.28, "H73": -0.12, "H74": -0.11, "sum over the atoms from the gas": -0.23}, "work_function_eV": 5.54, "dipole_e_Å": -0.52, "other_bonds_since_the_reactants": "Cu50–H73 and Cu50–H74 formed, and Cu50–Cl71 and Cu62–Cl71 parted"}, {"state": "the settled product", "bonded_neighbours_Å": {"Cu49": "H73 1.82, Cl72 2.45, Cl65 2.46, 8 Cu at 2.49 to 2.57", "Cu62": "H73 1.82, Cl69 2.45, Cl71 2.46, 8 Cu at 2.49 to 2.57", "H73": "Cu50 1.76, Cu34 1.77, Cu49 1.82, Cu62 1.82, Cu61 1.84", "H74": "Cu50 1.77, Cu39 1.77, Cu54 1.81, Cu51 1.83, Cu55 1.84"}, "bader_charges_e": {"Cu49": 0.31, "Cu62": 0.31, "H73": -0.31, "H74": -0.31}, "work_function_eV": 5.39, "dipole_e_Å": -0.44}]}], "rates": {"about": "Rates are by transition-state theory, from each named method's energies on r²SCAN+rVV10's structures, with a value for each temperature. The spread is the range of the methods' logarithms. rev-vdW-DF2 and optB88-vdW are close kin, so their agreement shows little. Gases are ideal, with their translation, rigid rotation, symmetry number and spin. Calculated vibrations are r²SCAN+rVV10's harmonic ones, of the whole molecule and of the surface's light atoms that it engages. A small imaginary one counts as real, and any under 50 cm⁻¹ is raised to that. Estimated vibrations come from a rule of ours, which turns a gas's rigid motions into soft vibrations and is fitted to calculated ones, so their prefactors are only typical ones. On 919 calculated states, most of them outside that fit, it misses the free energy's thermal part by 12% on average (about 13-fold in a rate at 280 °C), and by far more with bulky ligands, so it's shifted to match a like calculated state where there is one. Every site is taken to cover 0.2 nm², to match the calculated one, to ignore its neighbours and to trap each molecule that strikes it while it's empty. Desorption follows from that by detailed balance. “At once” marks a constant over kT/h, about 10¹³ s⁻¹, where this theory fails and no spread is given. A reaction's rate is how fast an unreacted site is converted for good, if that were its only reaction. A product can fall back until its by-product leaves, or until a further step uses it up, which is assumed to take a second. Only the time that a site spends unreacted is counted, so a rate can exceed that step's. An H atom that splits off an arriving molecule on a metal is assumed not to return. The rate includes the wait for a molecule, so it can't exceed the collisions, and methods that all reach that limit may still differ on the barrier. Tunnelling, other conformers and a weakly bound molecule's free gliding are left out, so the spread isn't the whole error. These are single steps on an ideal face, and not rates of growth.", "celsius": [150, 250, 350, 450], "gas_pressure_Pa": 10, "log10_collisions_with_a_site_per_second": [5.3, 5.2, 5.2, 5.1], "the_whole_molecule": {"vibrations": "calculated", "entropy_of_adsorption_J_per_mol_K_at_250_C_and_1_bar": -49, "desorption": {"log10_prefactor_per_second_at_250_C": 11.5, "log10_rate_constant_per_second": {"r²SCAN+rVV10": [12.1, 12.0, 11.9, 11.8], "rev-vdW-DF2": [12.0, 11.9, 11.9, 11.8], "optB88-vdW": [11.8, 11.8, 11.7, 11.7], "spread": [0.3, 0.2, 0.2, 0.1]}}, "log10_share_of_sites_taken_if_it_did_not_react": {"r²SCAN+rVV10": [-6.8, -6.8, -6.7, -6.7], "rev-vdW-DF2": [-6.7, -6.7, -6.7, -6.6], "optB88-vdW": [-6.5, -6.5, -6.5, -6.5], "spread": [0.3, 0.3, 0.2, 0.2]}}, "reactions": [{"equation": "Cl* + H₂ → H* + HCl", "vibrations": "calculated", "over_its_transition_state_from_the_bound_molecule": {"log10_prefactor_per_second_at_250_C": 9.0, "arrhenius_activation_energy_eV_at_250_C": {"r²SCAN+rVV10": 1.28, "rev-vdW-DF2": 1.27, "optB88-vdW": 1.34}, "log10_rate_constant_per_second": {"r²SCAN+rVV10": [-6.2, -3.3, -1.3, 0.1], "rev-vdW-DF2": [-6.1, -3.2, -1.3, 0.1], "optB88-vdW": [-6.9, -3.9, -1.8, -0.3], "spread": [0.8, 0.7, 0.5, 0.4]}}, "log10_reverse_rate_constant_per_second": {"r²SCAN+rVV10": [5.0, 5.9, 6.5, 6.9], "rev-vdW-DF2": [3.7, 4.9, 5.7, 6.2], "optB88-vdW": [3.4, 4.6, 5.4, 6.0], "spread": [1.6, 1.3, 1.1, 0.9]}, "desorption_of_its_by_product": {"log10_prefactor_per_second_at_250_C": 12.8, "arrhenius_activation_energy_eV_at_250_C": {"r²SCAN+rVV10": 0.1, "rev-vdW-DF2": 0.07, "optB88-vdW": 0.12}, "log10_rate_constant_per_second": {"r²SCAN+rVV10": [11.7, 11.9, 12.0, 12.1], "rev-vdW-DF2": [12.0, 12.1, 12.2, 12.3], "optB88-vdW": [11.4, 11.7, 11.8, 12.0], "spread": [0.6, 0.4, 0.4, 0.3]}}, "log10_chance_that_a_colliding_molecule_reacts_before_it_leaves": {"r²SCAN+rVV10": [-18.3, -15.3, -13.2, -11.7], "rev-vdW-DF2": [-18.1, -15.2, -13.1, -11.6], "optB88-vdW": [-18.7, -15.6, -13.5, -12.0], "spread": [0.6, 0.4, 0.4, 0.4]}, "log10_rate_per_site_per_second_if_it_were_the_only_reaction": {"r²SCAN+rVV10": [-13.0, -10.1, -8.1, -6.6], "rev-vdW-DF2": [-12.9, -9.9, -7.9, -6.5], "optB88-vdW": [-13.5, -10.4, -8.3, -6.8], "spread": [0.6, 0.5, 0.4, 0.3]}}, {"equation": "H₂ → H* + H*, on the face's metal atoms", "note": "By r²SCAN+rVV10 at 350 °C its H could return within a second, so its rate holds only if that H is carried off.", "vibrations": "calculated and estimated", "over_its_transition_state_from_the_bound_molecule": {"log10_prefactor_per_second_at_250_C": 9.2, "log10_rate_constant_per_second": {"r²SCAN+rVV10": [-8.7, -5.3, -3.0, -1.3], "rev-vdW-DF2": [-9.7, -6.1, -3.6, -1.8], "optB88-vdW": [-11.3, -7.4, -4.7, -2.8], "spread": [2.6, 2.1, 1.7, 1.5]}}, "log10_rate_per_site_per_second_if_it_were_the_only_reaction": {"r²SCAN+rVV10": [-15.5, -12.1, -9.7, -8.0], "rev-vdW-DF2": [-16.4, -12.8, -10.3, -8.5], "optB88-vdW": [-17.9, -13.9, -11.3, -9.3], "spread": [2.4, 1.8, 1.6, 1.3]}}]}, "run_times": ["placing of the adsorbate's starts, by geometry alone: 2 s on 4 vCPUs (AMD EPYC).", "relaxations with a learned potential, and not DFT, 2 runs (74 atoms): 1 to 13 s each on one shared H100.", "anneals by molecular dynamics, and relaxations with a learned potential, and not DFT, 3 runs (72 to 74 atoms): 44 to 66 s each on one shared H100.", "search for poses with the learned potential PET-MAD-S 1.6.0 and D3 (74 atoms): 373 s on 16 vCPUs (Intel Xeon).", "r²SCAN+rVV10 relaxation, with the learned potential PET-MAD choosing the steps, 12 runs (72 to 74 atoms): 113 to 457 s each on 16 vCPUs (AMD EPYC, Intel Xeon).", "r²SCAN+rVV10 single point, with a search for lower electronic states, 14 runs (72 to 74 atoms): 493 to 1,940 s each on 16 vCPUs (AMD EPYC, Intel Xeon).", "r²SCAN+rVV10 relaxation of a molecule in the DFT code, with the learned potential PET-MAD choosing the steps, 2 runs (2 atoms): 15 to 23 s each on 8 vCPUs (AMD EPYC).", "r²SCAN+rVV10 single point of a molecule in the DFT code, with a search for lower electronic states, 4 runs (2 atoms): 15 to 79 s each on 8 vCPUs (AMD EPYC, Intel Xeon).", "search for the step's paths with the learned potential PET-MAD and D3(BJ), 2 runs (74 atoms): 1,121 to 1,349 s each on 16 vCPUs (AMD EPYC, Intel Xeon).", "r²SCAN+rVV10 search for saddles and their ends in the DFT code, with the learned potential PET-MAD choosing the steps, 2 runs (74 atoms): 743 to 2,096 s each on 32 vCPUs (AMD EPYC, Intel Xeon).", "rev-vdW-DF2 single point of a molecule in the DFT code, with a search for lower electronic states, 2 runs (2 atoms): 9 to 38 s each on 8 vCPUs (AMD EPYC, Intel Xeon).", "optB88-vdW single point of a molecule in the DFT code, with a search for lower electronic states, 2 runs (2 atoms): 10 to 38 s each on 8 vCPUs (AMD EPYC, Intel Xeon).", "RPBE single point of a molecule in the DFT code, with a search for lower electronic states, 2 runs (2 atoms): 5 to 25 s each on 8 vCPUs (AMD EPYC, Intel Xeon).", "rev-vdW-DF2 single point, with a search for lower electronic states, 4 runs (72 to 74 atoms): 222 to 475 s each on 16 vCPUs (AMD EPYC, Intel Xeon).", "optB88-vdW single point, with a search for lower electronic states, 4 runs (72 to 74 atoms): 262 to 943 s each on 16 vCPUs (AMD EPYC, Intel Xeon).", "RPBE single point, with a search for lower electronic states, 4 runs (72 to 74 atoms): 249 to 1,134 s each on 16 vCPUs (AMD EPYC, Intel Xeon).", "r²SCAN+rVV10 single point, with a search for lower electronic states, 4 runs (72 to 74 atoms): 346 to 1,208 s each on 32 vCPUs (AMD EPYC, Intel Xeon).", "rev-vdW-DF2 single points on 4 structures in the DFT code, with a search for lower electronic states (74 atoms): 1,250 s on 16 vCPUs (AMD EPYC).", "optB88-vdW single points on 4 structures in the DFT code, with a search for lower electronic states (74 atoms): 1,623 s on 16 vCPUs (Intel Xeon).", "RPBE single points on 4 structures in the DFT code, with a search for lower electronic states (74 atoms): 989 s on 16 vCPUs (AMD EPYC).", "r²SCAN+rVV10 single points on 4 structures in the DFT code, with a search for lower electronic states (74 atoms): 1,480 s on 32 vCPUs (AMD EPYC).", "rev-vdW-DF2 single points on 3 structures in the DFT code, with a search for lower electronic states (74 atoms): 1,026 s on 16 vCPUs (AMD EPYC).", "optB88-vdW single points on 3 structures in the DFT code, with a search for lower electronic states (74 atoms): 1,887 s on 16 vCPUs (Intel Xeon).", "RPBE single points on 3 structures in the DFT code, with a search for lower electronic states (74 atoms): 2,493 s on 16 vCPUs (Intel Xeon).", "r²SCAN+rVV10 single points on 3 structures in the DFT code, with a search for lower electronic states (74 atoms): 3,568 s on 32 vCPUs (AMD EPYC).", "r²SCAN+rVV10 force constants by finite differences in the DFT code, 7 runs (72 to 74 atoms): 302 to 1,013 s each on 16 vCPUs (AMD EPYC, Intel Xeon).", "r²SCAN+rVV10 force constants by finite differences in the DFT code, 2 runs (2 atoms): 29 to 34 s each on 8 vCPUs (AMD EPYC, Intel Xeon)."]}